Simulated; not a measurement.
{"formula": "YSnSe", "space_group": "P4/nmm", "property": "band gap", "method": {"name": "HSE06, without phonons or spin–orbit coupling, but for the values that name the coupling", "program": "dft", "known_error": "In our tests HSE06 closed several narrow gaps, of up to 0.3 eV, and an optical one of 0.75 eV. A zero can also be false where the real crystal has a lower symmetry."}, "notes": ["The calculation keeps the crystal's symmetry, so it could miss a gap that needs orbitals or charges to order, or atoms to pair."], "values": {"band_gap_eV": 0.0, "band_gap_with_spin_orbit_eV": 0.0}, "structure": {"origin_choice": 2, "cell": {"a": 4.054, "c": 9.147}, "sites": [["Y", "2c", 0.25, 0.25, 0.3008], ["Sn", "2a", 0.75, 0.25, 0], ["Se", "2c", 0.25, 0.25, 0.6225]], "relaxed_in": "r²SCAN+rVV10", "starting_structure": "a calculated one from the Alexandria database"}, "ground_state": {"method": "r²SCAN+rVV10", "program": "dft", "energy_above_hull_meV_per_atom": 33, "band_gap_eV": 0.0, "band_gap_with_spin_orbit_eV": 0.0, "magnetic_order": "none"}, "notes_on_the_results": {"notes": ["When HSE06 is made self-consistent with spin–orbit coupling, there is still no gap."]}, "run_times": {"this_property": ["HSE06 single point with band energies (6 atoms, 147 k-points, bands at 8 k-points): 12 s on 16 vCPUs (AMD EPYC).", "r²SCAN+SOC single point with band energies (6 atoms, 192 k-points, with a search for the band edges over many further k-points): 6 s on 16 vCPUs (AMD EPYC).", "HSE06+SOC single point with band energies (6 atoms, 147 k-points, bands at 3 k-points): 85 s on 16 vCPUs (AMD EPYC).", "r²SCAN single point, 2 runs (6 atoms): 6 s (64 k-points) and 10 s (576 k-points) on 4 vCPUs (AMD EPYC).", "r²SCAN single point with band energies (6 atoms, 294 k-points, bands at 148 k-points): 12 s on 4 vCPUs (AMD EPYC).", "Together these used 29 vCPU-minutes."]}}